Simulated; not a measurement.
{"formula": "GdOsRhSi2", "space_group": "I-4m2", "property": "band gap", "method": {"name": "HSE06, without phonons or spin–orbit coupling", "program": "dft", "known_error": "In our tests HSE06 closed several narrow gaps, of up to 0.3 eV, and an optical one of 0.75 eV. A zero can also be false where the real crystal has a lower symmetry."}, "notes": ["The remaining notes are on the crystal's structure and ground state.", "r²SCAN can choose the wrong magnetic order in a metal."], "values": {"band_gap_eV": 0.0}, "structure": {"cell": {"a": 4.127, "c": 9.787}, "sites": [["Gd", "2a", 0, 0, 0], ["Os", "2c", 0, 0.5, 0.25], ["Rh", "2d", 0, 0.5, 0.75], ["Si", "4e", 0, 0, 0.3719]], "relaxed_in": "r²SCAN", "starting_structure": "a calculated one from the Open Quantum Materials Database"}, "ground_state": {"method": "r²SCAN", "program": "dft", "energy_above_hull_meV_per_atom": 0, "band_gap_eV": 0.0, "band_gap_with_spin_orbit_eV": 0.0, "magnetic_order": "antiferromagnetic"}, "run_times": {"this_property": ["HSE06 single point with band energies, 2 runs (10 atoms, 135 k-points, bands at 11 k-points, spin-polarised): 53 to 99 s each on 16 vCPUs.", "PBEsol+U single point, 2 runs (10 atoms, 25 k-points, spin-polarised): 9 to 14 s each on 4 vCPUs (Intel Xeon).", "PBEsol+U search for the lowest filling of the orbitals (10 atoms, 25 k-points, spin-polarised, light settings): 9 s on 4 vCPUs (Intel Xeon).", "Together these used 43 vCPU-minutes."]}}